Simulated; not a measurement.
{"formula": "ZnTiO3", "space_group": "Cmc2_1", "property": "electric field gradients and quadrupole couplings", "method": {"name": "r²SCAN", "program": "dft", "known_error": "In our tests on 74 crystals, 83 quadrupole couplings of various elements lay typically 10% from the measured ones, and within 25% four times in five, though small ones can be far off."}, "notes": ["The gradients are for atoms at rest. Vzz is the tensor's principal value of largest size. A coupling is the size of eQVzz/h, for the isotope's tabulated quadrupole moment Q (Stone, IAEA, INDC(NDS)-0833, 2021). A site's number counts its element's sites in the structure's order.", "The remaining notes are on the crystal's structure and ground state.", "The gap in r²SCAN is typically 20 to 30% too narrow, by our tests."], "caution": "Some of these results are doubtful; see the notes after them.", "structure": {"cell": {"a": 3.02, "b": 13.706, "c": 5.093}, "sites": [["Zn", "4a", 0, 0.0455, 0], ["Ti", "4a", 0, 0.3268, 0.0194], ["O", "4a", 0, 0.0964, 0.3496], ["O", "4a", 0, 0.2448, 0.6625], ["O", "4a", 0, 0.4193, 0.2816]], "relaxed_in": "r²SCAN", "starting_structure": "a calculated one from the Alexandria database"}, "values": {"sites": {"Zn": {"Vzz_1e21_V_per_m2": 5.73, "asymmetry": 0.93, "Vzz_axis": "at 86° to its shortest bond (to O)", "isotope": "67Zn", "quadrupole_coupling_size_MHz": 16.9, "highest_NQR_line_MHz": 4.52}, "Ti": {"Vzz_1e21_V_per_m2": 2.03, "asymmetry": 0.61, "isotope": "49Ti", "quadrupole_coupling_size_MHz": 12.1, "highest_NQR_line_MHz": 2.5}, "O1": {"Vzz_1e21_V_per_m2": 3.34, "asymmetry": 0.29, "isotope": "17O", "quadrupole_coupling_size_MHz": 2.07, "highest_NQR_line_MHz": 0.611}, "O2": {"Vzz_1e21_V_per_m2": -2.39, "asymmetry": 0.92, "isotope": "17O", "quadrupole_coupling_size_MHz": 1.48, "highest_NQR_line_MHz": 0.397}, "O3": {"Vzz_1e21_V_per_m2": -3.68, "asymmetry": 0.45, "isotope": "17O", "quadrupole_coupling_size_MHz": 2.28, "highest_NQR_line_MHz": 0.659}}}, "ground_state": {"method": "r²SCAN", "program": "dft", "energy_above_hull_meV_per_atom": 69, "magnetic_order": "none"}, "notes_on_the_results": {"notes": ["Where the asymmetry is near 1, Vzz's sign and axis say little.", "The remaining notes are on the crystal's structure and ground state.", "Another structure of this formula, one from the Materials Project in space group R-3, lies 61 meV per atom below the crystal."]}, "run_times": {"this_property": ["r²SCAN single point with electric field gradients (10 atoms, 360 k-points): 10 s on 4 vCPUs (AMD EPYC)."]}}